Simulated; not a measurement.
{"formula": "Pt2TeSe", "space_group": "R3m", "property": "optical response and colour of a metal", "method": {"name": "r²SCAN+rVV10", "program": "dft", "known_error": "In our tests on 21 metals, its reflectance near 633 nm missed the measured one by 4 percentage points in the median, but by 19 to 28 in copper, TiN and AuAl₂, and in an earlier test by 38 in VN."}, "notes": ["The spectrum is that of independent particles, without local fields or spin–orbit coupling. The free electrons' damping isn't calculated, but taken as 0.1 eV. The transitions between bands are smeared by 0.1 eV, and their lifetimes, which would smooth peaks and dips, are left out.", "A reflectance is a flat surface's at normal incidence, and the colour is that of its mirror reflection in daylight. They and ε are means over polarisations. The film is free-standing and has that mean ε, and the sunlight is AM1.5G. The sphere is far smaller than the wavelength, and a value for a range is a mean over photon energy. The dip is the lowest clear local minimum from 390 to 750 nm, and its place is only rough.", "Local fields would change ε most for light polarised perpendicular to its layers.", "The lowest plasmon is taken as the first energy at which ε₁ rises through zero with an ε₂ under 2, or under 5 if that zero is sharp. The strongest peak of energy loss can lie far higher. Over 8 eV ε₁ often grazes zero, so the plasmon can be many eV wide, and another zero could have counted. Its energy hasn't been tested against measurement."], "structure": {"cell": {"a": 3.848, "c": 19.864}, "sites": [["Pt", "3a", 0, 0, 0], ["Pt", "3a", 0, 0, 0.2559], ["Te", "3a", 0, 0, 0.5229], ["Se", "3a", 0, 0, 0.7204]], "relaxed_in": "r²SCAN+rVV10", "starting_structure": "a calculated one from the Alexandria database"}, "values": {"unscreened_plasma_energy_of_free_electrons_eV": 5.94, "least_unscreened_plasma_energy_over_polarisations_eV": 4.73, "polarisation_of_plasmon_and_onset": "across c", "lowest_plasmon_eV": 15.84, "interband_onset_eV": null, "reflectance_percent": {"450 nm": 58, "550 nm": 61, "633 nm": 54, "650 nm": 52}, "permittivity_at_633_nm": {"ε1": 2.5, "ε2": 23}, "dip_in_reflectance": {"wavelength_nm": 690, "reflectance_percent": 49}, "interband_ε2": {"0.5 eV": 38, "0.75 eV": 20, "1 eV": 21, "1.25 eV": 26, "1.5 eV": 19, "2 eV": 24, "3 eV": 8.4, "5 eV": 6.5}, "colour_CIELAB": {"L*": 82, "a*": -4, "b*": 2, "C*": 5}, "sunlight_absorbed_by_an_opaque_piece_percent": 38, "daylight_through_a_10_nm_film_percent": 20, "width_of_hyperbolic_range_eV": 0.0, "absorption_of_a_small_sphere_in_water_um2_per_um3": {"400 to 700 nm": 17, "700 to 1350 nm": 6.4}, "mean_interband_ε2_from_800_to_2500_nm": 24}, "ground_state": {"method": "r²SCAN+rVV10", "program": "dft", "energy_above_hull_meV_per_atom": 53, "magnetic_order": "none"}, "notes_on_the_results": {"notes": ["The free electrons' plasma energy is 5.94 eV (6.5 across c and 4.7 along c). The plasmon is given for light polarised across c, where the crystal conducts best. That polarisation's ε₁ first rises through zero at 1.79 eV, but with an ε₂ of 17 that is too damped to count as a plasmon. The lowest zero that is sharp, or has little loss, is the plasmon at 15.84 eV.", "Up to 8 eV, the mean ε₂ of the transitions between bands has local peaks of 26 at 1.2 eV and 25 at 2.1 eV. For light polarised across c, the ε₂ of the transitions between bands is already over 1 at 0.3 eV, the lowest energy that is looked at, so no onset is given. A clear window, in which it stays under 1 just above the plasmon, is looked for only where the plasmon lies under 5 eV.", "At 633 nm, depending on the polarisation, it reflects 57% across c and 49% along c, a contrast of 7 points by the unrounded values.", "Between 0.5 and 5 eV, a small sphere of it in water absorbs with its most prominent peak at 3.16 eV, where its cross-section for each volume is 43 μm² per μm³ and ε is −3.9 + 7.4i for the polarisation that absorbs most. By 5 eV that cross-section has risen further, to 70. The sphere's plasmon needs ε₁ near −3.5 and a small ε₂.", "From 3.13 eV to 4.89 eV, ε₁ is negative for one polarisation and positive for another, and that is the widest of several such stretches. But to count as hyperbolic it has to be larger in size than ε₂ in both, and no such range is 0.05 eV wide. Within that stretch it comes nearest at 3.27 eV, where ε is −2.2 + 7.9i across c and 1.9 + 7.1i along c."]}, "run_times": {"this_property": ["r²SCAN+rVV10 single point with independent-particle optics (4 atoms, 864 k-points, 70 bands, k·p interpolation between the k-points): 72 s on 4 vCPUs (Intel Xeon)."]}}